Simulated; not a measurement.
{"formula": "Fr2LiCmI6", "space_group": "Fm-3m", "property": "refractive index and optical absorption", "method": {"name": "r²SCAN+rVV10 by independent particles, moved to HSE06's gap, without excitons, local fields, phonons or spin–orbit coupling", "program": "dft", "known_error": "We have no test on magnets, and in our tests on 54 other crystals with direct gaps over 1.2 eV, it missed the refractive index measured below the gap by 3% on average."}, "notes": ["Spin–orbit coupling, which is left out, narrows the band gap by an estimated 0.36 eV, and may move the onsets by as much.", "The onsets share the error of HSE06's gap. We have no test on such magnets, and in our tests on four magnetic dioxides of actinides HSE06 missed the measured gap by 0.3 eV on average.", "The remaining notes are on the crystal's structure and ground state.", "Nearly all the compounds of Cm and Fr from which the hull is built are copies of like elements' compounds, so a missing competing phase is likelier than usual.", "The gap of a halide in r²SCAN+rVV10 is typically 25 to 35% too narrow, by our tests.", "With spin–orbit coupling a gap in r²SCAN+rVV10 is usually too narrow, so it needn't be nearer the real one than the gap without.", "r²SCAN+rVV10 can choose the wrong magnetic order, or give one to a crystal that really has none."], "caution": "Some of these results are doubtful; see the notes after them.", "structure": {"cell": {"a": 11.983}, "sites": [["Fr", "8c", 0.25, 0.25, 0.25], ["Li", "4a", 0, 0, 0], ["Cm", "4b", 0.5, 0.5, 0.5], ["I", "24e", 0.2455, 0, 0]], "relaxed_in": "r²SCAN+rVV10", "starting_structure": "a guess, made by putting other elements into another crystal's structure, with its cell estimated from like compounds, by learned potentials and a fit to DFT's volumes"}, "values": {"refractive_index_at_long_wavelengths": 1.92, "electronic_permittivity": 3.7, "refractive_index_at_589_nm": 1.98, "abbe_number": 25, "onset_of_direct_absorption_at_1_per_μm_eV": 4.15, "onset_above_band_gap_eV": 0.11, "onset_of_direct_absorption_at_10_per_μm_eV": 5.05, "direct_absorption_at_589_nm_per_μm": 0, "efficiency_of_an_ideal_solar_cell_0.5_μm_thick_by_direct_absorption_percent": 0.0}, "ground_state": {"method": "r²SCAN+rVV10", "program": "dft", "energy_above_hull_meV_per_atom": 0, "magnetic_order": "antiferromagnetic", "kind_of_order_is_decided_in_this_method": false}, "notes_on_the_results": {"notes": ["Every transition is moved up by 1.26 eV, which makes the least direct gap 4.05 eV, as in HSE06. That is also its band gap.", "The transition across r²SCAN+rVV10's least direct gap is forbidden or nearly so: its Kane energy 2|p|²/m is under 0.01 eV. The first transition at that point whose mean Kane energy is 1 eV or more lies 0.90 eV higher.", "Up to 11 eV, the mean ε₂, smoothed by 0.1 eV, has peaks of 0.73 at 4.6 eV, 3.4 at 5.4 eV and 6.8 at 8.5 eV.", "In a magnet one shift for all transitions is crude, and those within an ion's own shell, which colour many such crystals, are missing. If p, d or f levels of Cm and I form a band edge, spin–orbit coupling mixes them, which can brighten a weak or forbidden transition, though not one that parity forbids. r²SCAN+rVV10 misplaces the f levels of Cm, so the transitions from or to them are unreliable.", "The order of its spins splits polarisations that the given structure makes alike, so the spread of the onsets is unsure, and the birefringence may owe something to that order.", "The remaining notes are on the crystal's structure and ground state.", "The magnetic order is undecided, since the lowest states are too close to rank with confidence. The spins lie 8.5 Å or more apart and hardly couple, so they would be paramagnetic at all but the lowest temperatures.", "The ground state's band edges weren't searched for again with spin–orbit coupling, so its gap with that may be too wide."]}, "run_times": {"this_property": ["HSE06 single point (20 atoms, 4 k-points, spin-polarised): 3.4 min on 32 vCPUs (Intel Xeon).", "r²SCAN+rVV10 single point with independent-particle optics, 2 runs (20 atoms, 64 k-points, spin-polarised): 66 s (1 k-point for the optics, 78 empty bands) and 62 min (166 empty bands, k·p interpolation between the k-points) on 16 vCPUs.", "Together these used 19 vCPU-hours."]}}